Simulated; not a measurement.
{"formula": "CH3KN2O", "space_group": "Pbca", "property": "lattice thermal conductivity", "of": {"temperature_K": 300}, "method": {"name": "the phonons' Boltzmann equation with three-phonon, four-phonon and isotope scattering, and wave-like tunnelling between branches, on forces from r²SCAN+rVV10", "program": "The DFT code, phono3py 4.13 and FourPhonon 1.3, with our own scripts for the force constants", "known_error": "In our tests near 300 K, some in PBEsol, crystals that were too anharmonic for this method or had imaginary modes came out at 0.3 to 4 times the measured value."}, "notes": ["The crystal is taken as perfectly ordered, and any mixing of its elements on one kind of site, as in a solid solution, would usually lower the conductivity, and greatly if their masses differ widely.", "An element's sites are numbered in the order in which the structure lists them.", "Wavevectors q are in the reciprocal axes of the conventional cell.", "The remaining notes are on the crystal's structure and ground state.", "The gap in r²SCAN+rVV10 is typically 20 to 30% too narrow, by our tests."], "caution": "Some of these results are doubtful; see the notes after them.", "values": {"conductivity_W_per_m_K": null}, "structure": {"cell": {"a": 7, "b": 7.096, "c": 13.443}, "sites": [["K", "8c", 0.1036, 0.046, 0.1913], ["C", "8c", 0.1157, 0.2124, 0.4042], ["O", "8c", 0.0365, 0.6237, 0.1229], ["N", "8c", 0.155, 0.2089, 0.5054], ["N", "8c", 0.2206, 0.1928, 0.8401], ["H", "8c", 0.108, 0.0918, 0.5422], ["H", "8c", 0.167, 0.6328, 0.8763], ["H", "8c", 0.2156, 0.7417, 0.0279]], "relaxed_in": "r²SCAN+rVV10", "starting_structure": "a calculated one from the Materials Project"}, "ground_state": {"method": "r²SCAN+rVV10", "program": "dft", "energy_above_hull_meV_per_atom": 31, "magnetic_order": "none"}, "notes_on_the_results": {"notes": ["The conductivity isn't settled, since the calculation gives its phonons a mean width of 8.8% of their frequencies, which is too wide for the method, whose limit is 8%. That width may be the method's error, since the crystal has stiff bonds, with phonons up to 3481 cm⁻¹, and where such bonds swing, as in a molecular ion, this method can overstate four-phonon scattering. Without four-phonon scattering, whose calculated rates are unsure once they are so high, the mean width would be 3.8%. The fitted force constants give no imaginary phonon.", "The solution itself came to 1.13 W/(m K), as a mean over directions. That and the figures below may be far off, and count as no values. In our tests, crystals that were too anharmonic mostly came out at 0.4 to 0.9 times their measured conductivities, but CuI at 4 times. The force constants were fitted to the forces in 36 randomly displaced supercells, with Born charges found by perturbation theory with r²SCAN.", "By direction, the solution came to 1.23 W/(m K) along a, 1.10 along b and 1.07 along c.", "The heat capacity is 1.92 MJ/(m³ K). In displacements as large as classical thermal motion's, the cubic forces are 14% of the harmonic ones. The strongest bonds set that figure, which says little of a loosely held atom. Over all the modes, most of which carry little heat, the phonons' widths are on average 8.8% of their frequencies, and would be 3.8% without four-phonon scattering. Four-phonon collisions make 26% of the scattering of those that carry the heat.", "Half of the heat is carried by phonons below 46 cm⁻¹, and nine tenths below 122, in a spectrum that reaches 3481 and whose widest gap runs from 1693 to 3301. Half is carried by free paths of over 5.7 nm, in modes that hold 0.92% of the heat capacity. Half is carried by phonons that are faster than 2.3 km/s, and half by those that live longer than 1.9 ps. These medians follow whichever modes still carry the heat, so more scattering can raise them.", "By frequency, 47% of the heat is carried below 40 cm⁻¹, and from there, in steps of 20 cm⁻¹, the shares are 24, 10, 5, 3, 2, 2, 1 and 1%, with 4% above 200. By branch, counted from the lowest at each wavevector, the first 6 carry 22, 24, 13, 8, 8 and 3%, and the other 186 together 23%.", "These are the 8 modes with the largest shares of the heat on this mesh of 75 wavevectors, each with its number of equivalent wavevectors, its frequency, speed and lifetime, and their joint share: branch 3 at q = (0, 1/5, 0), ×2, 39 cm⁻¹, 3.8 km/s, 4.1 ps, 4.3%; branch 1 at q = (0, 1/5, 1/3), ×4, 28 cm⁻¹, 2.1 km/s, 7.5 ps, 3.8%; branch 2 at q = (1/5, 1/5, 1/3), ×8, 39 cm⁻¹, 2.3 km/s, 3.4 ps, 3.8%; branch 2 at q = (1/5, 0, 0), ×2, 28 cm⁻¹, 2.8 km/s, 6.2 ps, 3.5%; branch 2 at q = (0, 0, 1/3), ×2, 25 cm⁻¹, 2.9 km/s, 5.9 ps, 3.2%; branch 2 at q = (0, 1/5, 0), ×2, 27 cm⁻¹, 2.8 km/s, 5.4 ps, 3.1%; branch 2 at q = (0, 1/5, 1/3), ×4, 37 cm⁻¹, 2.9 km/s, 3.0 ps, 2.9%; branch 2 at q = (1/5, 1/5, 0), ×4, 38 cm⁻¹, 2.6 km/s, 3.7 ps, 2.9%. The modes nearest Γ also stand for the longer waves that the mesh misses, so their shares, and those of the lowest frequencies, depend on the mesh. The four-phonon rates are sampled at random, so the lifetime and share of a mode that is scattered mostly that way can be far off.", "It would be 18% higher without four-phonon scattering, the same with one isotope of each element, and the same by relaxation times, which treat every collision as resisting the flow. Tunnelling between modes gives 60% of it, or 0.68 W/(m K), which is left out of the shares of the heat above. Our own correction for the longest sound waves, which phono3py's mesh samples poorly, gives 8% of the conductivity. In grains of 100 nm, whose walls scatter every phonon, it is 1.09 W/(m K), or 96% as much. That includes 0.68 W/(m K) of tunnelling, which was calculated again with the walls' scattering added to the modes' widths. Of the heat in those grains, tunnelling aside, half is carried below 48 cm⁻¹ and nine tenths below 127, and the lowest three branches carry 56%. With tunnelling, the conductivity within such a grain is 1.20 W/(m K) along a, 1.05 along b and 1.04 along c. Tunnelling isn't calculated again for the mean values without four-phonon scattering and with one isotope of each element, but is held at 0.68 W/(m K).", "By the fitted force constants, the lowest optical mode at Γ is 56 cm⁻¹, moving the atoms mostly along b, with 64% of its kinetic energy on K and 22% on N (21% on N2); and the lowest mode of the waves that double the cell, at q = (0, 0, 1/2), is 30 cm⁻¹, moving the atoms mostly along b, with 41% of its kinetic energy on K, 27% on N (14% on N2 and 13% on N1), 18% on O and 11% on C. Under 40 cm⁻¹ the fit can be off by tens of cm⁻¹, and can hide a weak instability. A mode can be low because its atoms are heavy, so these shares needn't show which atom is held most loosely.", "At 300 K its phonons are strongly damped. Heat then also shifts their frequencies, which is left out, and can change the value by a third or more. The widths and the four-phonon share may be too high, and the conductivity too low, since the crystal has stiff bonds, with phonons up to 3481 cm⁻¹, and where such bonds swing, as in a molecular ion, this method can overstate four-phonon scattering. Hydrogen's zero-point motion is large, and its effect on the force constants is left out. In our test, r²SCAN gave LiH 1.5 times its measured conductivity, and NaH 3 times a pressed pellet's.", "A separate calculation of its harmonic spectrum, by frozen waves, found no imaginary mode at its own wavevectors."]}, "run_times": {"this_property": ["Drawing of randomly displaced supercells: 8 s on 4 vCPUs (AMD EPYC).", "r²SCAN+rVV10 single point, 40 runs: from 11 s (192 atoms, 2 k-points) to 72 s (320 atoms, 6 k-points) on 16 vCPUs, summing to 16 min.", "r²SCAN DFPT permittivity and Born charges with their ground state (64 atoms, 18 k-points, further k-points of its own for the field's response): 29 s on 16 vCPUs (AMD EPYC).", "phono3py and FourPhonon, phonon Boltzmann transport with three-phonon scattering and randomly sampled four-phonon processes, after a fit of force constants to given forces (64 atoms, 75 three-phonon q-points): 16 min on 16 vCPUs (AMD EPYC).", "Together these used 8.6 vCPU-hours."]}}